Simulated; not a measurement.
{"formula": "LaBi3Mn8O20", "space_group": "Pm", "property": "band gap", "method": {"name": "HSE06, without phonons or spin–orbit coupling, but for the values that name the coupling", "program": "dft", "known_error": "In our tests on 44 magnetic insulators of 3d metals, HSE06 missed the measured gap, mostly an edge of absorption, by 0.7 eV on average, and was usually too wide."}, "notes": ["Whether the gap is direct is judged in the zone of the magnetic cell, which is twice as large as the crystal's primitive cell and folds its bands.", "Excitations within a partly filled d shell can absorb light far below this gap.", "That is with the moments along c, and is only an estimate, since a magnet's band edges may be other states in the two methods.", "The remaining notes are on the crystal's structure and ground state.", "r²SCAN+U can choose the wrong magnetic order, or give one to a crystal that really has none."], "structure": {"cell": {"a": 7.589, "b": 5.768, "c": 8.6, "beta": 90.13}, "sites": [["La", "1a", -0.0027, 0, -0.0003], ["Bi", "1a", 0.1985, 0, 0.502], ["Bi", "1a", 0.5063, 0, 0.1677], ["Bi", "1a", 0.6927, 0, 0.6623], ["Mn", "1b", 0.2694, 0.5, 0.1812], ["Mn", "1b", 0.4495, 0.5, 0.4821], ["Mn", "1b", 0.7613, 0.5, 0.9817], ["Mn", "1b", 0.9474, 0.5, 0.6824], ["Mn", "2c", 0.3573, 0.2589, 0.8337], ["Mn", "2c", 0.8572, 0.2595, 0.3335], ["O", "1a", 0.0095, 0, 0.2807], ["O", "1a", 0.2052, 0, 0.7756], ["O", "1a", 0.5122, 0, 0.8872], ["O", "1a", 0.7021, 0, 0.3877], ["O", "1b", 0.0042, 0.5, 0.2613], ["O", "1b", 0.2123, 0.5, 0.7641], ["O", "1b", 0.5057, 0.5, 0.9012], ["O", "1b", 0.7138, 0.5, 0.4037], ["O", "2c", 0.2549, 0.2525, 0.0347], ["O", "2c", 0.3588, 0.2838, 0.3325], ["O", "2c", 0.4671, 0.2526, 0.6314], ["O", "2c", 0.7487, 0.2503, 0.1308], ["O", "2c", 0.8535, 0.2851, 0.8315], ["O", "2c", 0.9692, 0.2536, 0.5332]], "relaxed_in": "r²SCAN+U (U = 1.7 eV on Mn)", "starting_structure": "a calculated one from the Materials Project"}, "values": {"band_gap_eV": 2.54, "gap_type": "indirect", "least_direct_gap_eV": 2.58, "band_gap_with_spin_orbit_eV": 2.49, "sizes_of_the_largest_moments_within_atomic_spheres_μB": {"Mn": 3.31}}, "ground_state": {"method": "r²SCAN+U", "program": "dft", "energy_above_hull_meV_per_atom": 0, "band_gap_eV": 1.48, "band_gap_with_spin_orbit_eV": 1.43, "magnetic_order": "antiferromagnetic"}, "notes_on_the_results": {"notes": ["The gap with spin–orbit coupling is HSE06's, less the 0.05 eV that the coupling takes from the gap in r²SCAN+U on this structure."]}, "run_times": {"this_property": ["HSE06 single point with band energies (64 atoms, 8 k-points, bands at 5 k-points, spin-polarised): 2.5 min on 32 vCPUs (AMD EPYC)."]}}